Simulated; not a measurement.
{"formula": "K3Y2InS6", "space_group": "C2/m", "property": "refractive index and optical absorption", "method": {"name": "r²SCAN+rVV10 by independent particles, moved to HSE06's gap, without excitons, local fields, phonons or spin–orbit coupling", "program": "dft", "known_error": "In our tests on 54 crystals with direct gaps over 1.2 eV, it missed the refractive index measured below the gap by 3% on average, while Abbe numbers were about a quarter too high, and absorption near the edge was often only half the measured."}, "notes": ["The onsets share the error of HSE06's gap. In our tests on 150 semiconductors to which it gave 1 to 4 eV, HSE06 missed the measured gap by 0.3 eV on average, and was up to about 1 eV too narrow in ionic ones.", "The remaining notes are on the crystal's structure and ground state.", "The gap in r²SCAN+rVV10 is typically 20 to 30% too narrow, by our tests."], "structure": {"cell": {"a": 6.89, "b": 11.935, "c": 7.635, "beta": 107.52}, "sites": [["K", "2a", 0, 0, 0], ["K", "4g", 0, 0.3324, 0], ["Y", "4h", 0, 0.1665, 0.5], ["In", "2d", 0, 0.5, 0.5], ["S", "4i", 0.2422, 0, 0.703], ["S", "8j", 0.2304, 0.3372, 0.7027]], "relaxed_in": "r²SCAN+rVV10", "starting_structure": "a calculated one from the Alexandria database"}, "values": {"refractive_index_at_long_wavelengths": 2.2, "electronic_permittivity": 4.86, "refractive_index_at_589_nm": 2.32, "refractive_index_at_589_nm_by_polarisation": {"perpendicular to the ab plane": 2.21, "along a": 2.37, "along b": 2.37}, "birefringence_at_long_wavelengths": 0.118, "birefringence_at_589_nm": 0.165, "abbe_number": 13, "onset_of_direct_absorption_at_1_per_μm_eV": 3.21, "onset_above_band_gap_eV": 0.22, "onset_of_direct_absorption_at_10_per_μm_eV": 3.47, "direct_absorption_at_589_nm_per_μm": 0, "efficiency_of_an_ideal_solar_cell_0.5_μm_thick_by_direct_absorption_percent": 2.5}, "ground_state": {"method": "r²SCAN+rVV10", "program": "dft", "energy_above_hull_meV_per_atom": 27, "magnetic_order": "none"}, "notes_on_the_results": {"notes": ["Every transition is moved up by 0.57 eV, which makes the least direct gap 3.20 eV, as in HSE06. The band gap in HSE06 is 2.99 eV, and without phonons nothing is absorbed between the two.", "The transition across r²SCAN+rVV10's least direct gap, at Γ, is allowed: its Kane energy 2|p|²/m is 3.44 eV, as a mean over polarisations. That is summed over the 2 transitions within about 0.03 eV of the lowest.", "Some polarisation reaches 1 per μm at 3.20 eV, and at 3.45 eV all of them do, a spread of 0.25 eV. The first polarisation lies along a and the last perpendicular to the ab plane, 90° apart.", "Up to 10 eV, the mean ε₂, smoothed by 0.1 eV, has peaks of 3.0 at 3.7 eV, 5.6 at 5.0 eV and 8.4 at 7.4 eV.", "Sunlight (AM1.5G) offers 1.9 mA/cm² above the band gap of 2.99 eV, of which a film 500 nm thick on a mirror, with no reflection at its front, absorbs 1.0 by direct transitions. With only the radiative loss of a perfect absorber with that gap, a film's efficiency would be 2.5%."]}, "run_times": {"this_property": ["HSE06 single point with band energies (12 atoms, 36 k-points, bands at 4 k-points): 12 s on 16 vCPUs (Intel Xeon).", "r²SCAN+rVV10 single point with independent-particle optics (12 atoms, 4×4×4 k-mesh, 114 bands, k·p interpolation between the k-points): 68 s on 4 vCPUs (Intel Xeon).", "r²SCAN+rVV10 single point with independent-particle optics (12 atoms, 4×4×4 k-mesh, 1 k-point for the optics, 35 empty bands): 33 s on 4 vCPUs (Intel Xeon).", "Together these used 9.9 vCPU-minutes."]}}